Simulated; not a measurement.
{"formula": "Sr2InNbO6", "space_group": "P2_1/c", "property": "the electronic and static permittivities, Born charges and optical vibrations at Γ", "method": {"name": "the dielectric response, starting from the crystal as relaxed in PBE", "program": "our DFT code", "run_in": "PBE", "as_run": ["Our DFT code calculated the response to a field and the vibrations at Γ by perturbation theory in PBE, for the relaxed crystal."], "by_quantity": ["birefringence: PBE, of the electrons alone, at long wavelengths; in size", "refractive index: PBE, of the electrons alone, at long wavelengths"], "in_general": "Perturbation theory gives the electronic permittivity and, except in most magnets, the Born charges. Where it can't take the ground state's functional, another stands in. Harmonic vibrations give the ions' part. Against measurements, r²SCAN's electronic permittivity was typically 5% off (HSE06's 2%), at worst 31% high or 66% low, and the top frequency 3%. Across 120 crystals, r²SCAN's static permittivity was typically 4% off below 20, and 21% above. Our DFT code gives the electrons' response and force constants. A repeat uses VASP. Our own scripts take slopes where runs give only forces or Berry phases, impose symmetry and sum rules, find the modes, and apply Gonze and Lee's formulas."}, "notes": ["Our DFT code calculated the response to a field and the vibrations at Γ by perturbation theory in PBE, for the relaxed crystal."], "structure": {"cell": {"a": 5.772, "b": 5.83, "c": 10.023, "beta": 125.26}, "sites": [["Sr", "4e", 0.2424, 0.0336, 0.7494], ["In", "2a", 0, 0, 0], ["Nb", "2d", 0.5, 0, 0.5], ["O", "4e", 0.1884, 0.2033, 0.4631], ["O", "4e", 0.2581, 0.7252, 0.4597], ["O", "4e", 0.3347, 0.0191, 0.2614]], "relaxed_in": "PBE", "starting_structure": "a measured one from the Crystallography Open Database"}, "values": {"electronic_permittivity": 4.74, "static_permittivity": 29.4, "refractive_index": 2.177, "birefringence": 0.01, "lowest_optical_vibration_at_Γ_in_cm⁻¹": 87, "highest_vibration_at_Γ_without_the_longitudinal_shift_in_cm⁻¹": 746, "highest_vibration_at_Γ_with_the_longitudinal_shift_in_cm⁻¹": 746}, "notes_on_the_results": {"notes": ["Electronic permittivity ε∞, with the ions held: 4.75 along b, and from 4.72 to 4.76 in the plane of a and c, with a mean of 4.74. Well below the gap and above the vibrations, the mean gives a refractive index of 2.177, and the birefringence is 0.010.", "Born charges in e, as means over directions: Sr +2.52, In +4.15, Nb +6.75, O1 −2.65 (principal values −4.28, −1.87 and −1.81), O2 −2.66 (principal values −4.35, −1.84 and −1.81), O3 −2.66 (principal values −4.30, −1.94 and −1.74).", "Static permittivity, with the ions free and the cell held: 30.2 along b, and from 26.7 to 31.3 in the plane of a and c, with a mean of 29.4. Of the 24.7 that the ions add to the mean, 3.48 comes from the vibration at 192 cm⁻¹ (kinetic energy 51% O and 45% In), 2.88 from that at 181 cm⁻¹ (51% O, 33% In and 13% Nb) and 2.62 from that at 188 cm⁻¹ (49% In and 44% O). The lowest vibration that adds 0.1 or more is at 92 cm⁻¹ (83% Sr), and adds 0.45. The polar vibrations' mean frequency, weighted by what each adds and taken over inverse squares, is 168 cm⁻¹.", "Optical vibrations at Γ, without the longitudinal shift, run from 87 to 746 cm⁻¹, and number 57. The lowest one's kinetic energy is 65% Sr, 12% O, 12% Nb and 11% In, and the highest one's 100% O. With the field that a long polar wave brings, the polar vibrations reach 688 cm⁻¹ at most, so the highest frequency is still the 746 of one that isn't polar."]}, "run_times": {"this_calculation": ["Our DFT code, PBE DFPT Γ-point phonons, permittivity and Born charges with their ground state (20 atoms, 36 k-points, 144-point k-mesh for the field's response in a reduced basis): 2.3 min on 16 vCPUs (AMD EPYC)."]}}